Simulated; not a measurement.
{"material": "Ir(001) on Ti-ended CaTiO₃(010) (orthorhombic perovskite structure)", "family": "metal films on oxides and halides", "design": {"metal": "Ir(001)", "substrate": "CaTiO3(010):Ti"}, "interface": "Ir(001) on Ti-ended CaTiO₃(010) (orthorhombic perovskite structure)", "metal_structure": "fcc", "model": "A clean film on a clean face, at 0 K. It is strained to a common cell with at least six of its atoms to a layer, and never to a smaller one or a multiple of that, even where the two lattices match, so it usually meets the face at many different sites. The work of adhesion is the work to part them, or twice the metal's surface energy if that is less. The contact angle follows from it by the Young–Dupré equation.", "method": "r²SCAN+rVV10 with PAW at 450 eV, in the DFT code. The learned potential PET-MAD searched for the face's reconstruction and the film's placing, and DFT relaxed the lowest that it found, with the ceramic's lower half held and the film's outer layers rigid. There is no dipole correction. Each material's crystal and surface energy, and an insulator's band edges, were calculated once beforehand, and aren't among this design's timed runs.", "check_against_measurements": {"summary": "The work of adhesion was compared with published wetting, mostly read at second hand (Harding 1970, Ogino 1973, Li 1992, Gladkikh 2015, and others). Nearly all is of liquid drops, whose works were divided by 0.78, the median ratio of the liquids' measured tensions to the calculated surface energies. On 46 pairs, changes were 0.73 J/m² off, against 0.84 for predicting none, but changes of substrate alone were no better than predicting none, and Fe, Co and Ni on silica came out about 1 J/m² too low. So the least change is supported only for a change of metal. A single contact angle, fitted to all pairs, does better, at 0.60. Pairs that reacted in the laboratory were left out, though some are allowed here, such as Ti on MgO. The angle was not scored, and the height and the barrier are unchecked. Three pairs that were found later, on Y₂O₃ and BaTiO₃, were missed by 0.4 to 0.6 J/m², and leave those figures nearly as they are. Only 16 of the listed crystals were compared, so the rest are unchecked, as are films of Sb, Bi and compounds.", "properties": {"work of adhesion": {"bar": "missed, with an error in a change of 0.73 J/m² where at most 0.45 was allowed, and 73% of signs right where 80% were needed", "least_change_taken_as_resolved": "0.8 J/m²"}}, "failed": {"a work of adhesion's change between two substrates": "an error in a change of 0.68 J/m², against a bar of 0.45 and 0.60 for predicting no change"}}, "warnings": ["This face's ending names its highest atoms, or an ionic crystal's highest cation, which needn't make up its whole outer plane.", "A barrier below about 1 eV may be no barrier at all, since r²SCAN's Fermi level stops near its own conduction edge, which lies up to 0.8 eV below HSE06's.", "There is no Hubbard U, and no spin unless the metal is a magnet, so electrons that pass to the oxide's cations are poorly described."], "caution": "Some of these results are doubtful; see the notes after them.", "work_of_adhesion_J_per_m2": 2.31, "work_to_part_J_per_m2": 2.31, "work_to_part_before_sides_relax_J_per_m2": 3.23, "work_to_part_by_PET_MAD_J_per_m2": 1.66, "given_back_as_sides_relax_J_per_m2": {"film": 0.3, "ceramic": 0.61}, "contact_angle_degrees": 110, "metal_surface_energy_J_per_m2": 3.55, "ceramic_surface_energy_mean_of_both_faces_J_per_m2": 1.47, "first_layer_above_highest_ceramic_atom_angstrom": 1.87, "first_layer_to_nearest_ceramic_atom": {"Ir–Ca": {"least_angstrom": 4.13, "mean_angstrom": 4.3, "film_atoms": 16, "film_atoms_near_the_least": 15, "near_means_within_angstrom": 0.35}, "Ir–O": {"least_angstrom": 2.03, "mean_angstrom": 2.16, "film_atoms": 16, "film_atoms_near_the_least": 15, "near_means_within_angstrom": 0.35}, "Ir–Ti": {"least_angstrom": 2.66, "mean_angstrom": 2.75, "film_atoms": 16, "film_atoms_near_the_least": 16, "near_means_within_angstrom": 0.35}}, "in_the_top_angstrom_of_a_cell_of_the_bare_face": "4 O and 2 Ti", "area_angstrom2": 116.3, "film_principal_strains": [0.0585, -0.0658], "angle_as_laid_between_film_shortest_in_plane_bond_and_face_shortest_repeat_degrees": 0.0, "k_mesh": [5, 1, 1], "electron_barrier_with_HSE06_edges_eV": 0.89, "ceramic_HSE06_gap_on_its_mesh_eV": 3.94, "barrier_range_over_the_middle_atoms_eV": 0.35, "barrier_definition": "The bulk's HSE06 conduction edge, lined up on the electrostatic potential at the slab's middle atoms, less the slab's r²SCAN+rVV10 Fermi level. The range is the span of those atoms' line-ups. That span is between single sites of a thin, relaxed slab, and isn't the mean's error. In 173 test designs the innermost atoms alone moved the mean by at most about 0.25 eV.", "bulk_HSE06_and_r2SCAN_edges_seconds_on_16_CPUs": 83, "crystals": ["CaTiO₃ is indexed in Pnma, with a = 5.435 Å, b = 7.608 Å, c = 5.350 Å, as DFT relaxed it. It started from the Crystallography Open Database's entry 1567488, which PET-MAD relaxed first."], "structure_relaxed_by_PET_MAD": {"cell_angstrom": [[5.35, 0.0, 0.0], [0.0, 21.739, 0.0], [0.0, 0.0, 32.43]], "elements": ["Ca", "Ca", "Ca", "Ca", "Ca", "Ca", "Ca", "Ca", "O", "O", "O", "O", "O", "O", "O", "O", "O", "O", "O", "O", "O", "O", "O", "O", "Ti", "Ti", "Ti", "Ti", "Ti", "Ti", "Ti", "Ti", "O", "O", "O", "O", "O", "O", "O", "O", "Ca", "Ca", "Ca", "Ca", "Ca", "Ca", "Ca", "Ca", "O", "O", "O", "O", "O", "O", "O", "O", "O", "O", "O", "O", "O", "O", "O", "O", "Ti", "Ti", "Ti", "Ti", "Ti", "Ti", "Ti", "Ti", "O", "O", "O", "O", "O", "O", "O", "O", "Ca", "Ca", "Ca", "Ca", "Ca", "Ca", "Ca", "Ca", "O", "O", "O", "O", "O", "O", "O", "O", "O", "O", "O", "O", "O", "O", "O", "O", "Ti", "Ti", "Ti", "Ti", "Ti", "Ti", "Ti", "Ti", "O", "O", "O", "O", "O", "O", "O", "O", "Ca", "Ca", "Ca", "Ca", "Ca", "Ca", "Ca", "Ca", "O", "O", "O", "O", "O", "O", "O", "O", "O", "O", "O", "O", "O", "O", "O", "O", "Ti", "Ti", "Ti", "Ti", "Ti", "Ti", "Ti", "Ti", "O", "O", "O", "O", "O", "O", "O", "O", "Ir", "Ir", "Ir", "Ir", "Ir", "Ir", "Ir", "Ir", "Ir", "Ir", "Ir", "Ir", "Ir", "Ir", "Ir", "Ir", "Ir", "Ir", "Ir", "Ir", "Ir", "Ir", "Ir", "Ir", "Ir", "Ir", "Ir", "Ir", "Ir", "Ir", "Ir", "Ir", "Ir", "Ir", "Ir", "Ir", "Ir", "Ir", "Ir", "Ir", "Ir", "Ir", "Ir", "Ir", "Ir", "Ir", "Ir", "Ir", "Ir", "Ir", "Ir", "Ir", "Ir", "Ir", "Ir", "Ir", "Ir", "Ir", "Ir", "Ir", "Ir", "Ir", "Ir", "Ir"], "positions_angstrom": [[2.761, 0.269, 5.69], [2.761, 5.704, 5.69], [2.761, 11.138, 5.69], [2.761, 16.573, 5.69], [5.267, 2.986, 5.691], [5.267, 8.421, 5.691], [5.267, 13.856, 5.691], [5.267, 19.29, 5.691], [3.022, 2.584, 5.5], [3.022, 8.019, 5.5], [3.022, 13.454, 5.5], [3.022, 18.888, 5.5], [5.006, 5.302, 5.5], [5.006, 10.736, 5.5], [5.006, 16.171, 5.5], [5.006, 21.606, 5.5], [1.599, 4.331, 7.121], [1.599, 9.766, 7.121], [1.599, 15.2, 7.121], [1.599, 20.635, 7.121], [1.079, 1.613, 7.121], [1.079, 7.048, 7.121], [1.079, 12.483, 7.121], [1.079, 17.917, 7.121], [2.675, 2.772, 7.351], [2.675, 8.206, 7.351], [2.675, 13.641, 7.351], [2.675, 19.076, 7.351], [0.002, 0.054, 7.351], [0.002, 5.489, 7.351], [0.002, 10.924, 7.351], [0.002, 16.358, 7.351], [3.757, 1.084, 7.67], [3.757, 6.518, 7.67], [3.757, 11.953, 7.67], [3.757, 17.388, 7.67], [4.271, 3.801, 7.67], [4.271, 9.235, 7.67], [4.271, 14.67, 7.67], [4.271, 20.105, 7.67], [2.71, 5.206, 9.345], [2.71, 10.64, 9.345], [2.71, 16.075, 9.345], [2.71, 21.51, 9.345], [5.316, 2.488, 9.345], [5.316, 7.923, 9.345], [5.316, 13.358, 9.345], [5.316, 18.792, 9.345], [2.278, 2.814, 9.313], [2.278, 8.249, 9.313], [2.278, 13.683, 9.313], [2.278, 19.118, 9.313], [0.398, 0.097, 9.313], [0.398, 5.531, 9.313], [0.398, 10.966, 9.313], [0.398, 16.401, 9.313], [4.232, 3.857, 10.911], [4.232, 9.291, 10.911], [4.232, 14.726, 10.911], [4.232, 20.161, 10.911], [3.794, 1.139, 10.911], [3.794, 6.574, 10.911], [3.794, 12.009, 10.911], [3.794, 17.443, 10.911], [0.005, 21.723, 11.201], [0.005, 5.419, 11.201], [0.005, 10.854, 11.201], [0.005, 16.288, 11.201], [2.67, 2.702, 11.201], [2.67, 8.137, 11.201], [2.67, 13.571, 11.201], [2.67, 19.006, 11.201], [1.117, 1.579, 11.523], [1.117, 7.013, 11.523], [1.117, 12.448, 11.523], [1.117, 17.883, 11.523], [1.558, 4.296, 11.523], [1.558, 9.731, 11.523], [1.558, 15.165, 11.523], [1.558, 20.6, 11.523], [2.618, 0.196, 13.129], [2.636, 5.682, 13.114], [2.639, 11.096, 13.135], [2.63, 16.508, 13.143], [0.042, 2.952, 13.091], [0.055, 8.381, 13.134], [0.047, 13.798, 13.155], [0.028, 19.22, 13.128], [3.088, 2.581, 13.108], [3.091, 8.062, 13.146], [3.068, 13.489, 13.17], [3.054, 18.905, 13.151], [4.942, 5.35, 13.121], [4.97, 10.785, 13.164], [4.965, 16.181, 13.163], [4.933, 21.592, 13.135], [1.543, 4.268, 14.678], [1.604, 9.752, 14.789], [1.597, 15.186, 14.857], [1.549, 20.591, 14.82], [1.08, 1.56, 14.716], [1.143, 7.016, 14.759], [1.126, 12.464, 14.826], [1.076, 17.887, 14.8], [2.684, 2.742, 14.94], [2.712, 8.199, 15.039], [2.706, 13.617, 15.068], [2.676, 19.016, 15.035], [5.304, 0.008, 15.01], [5.35, 5.465, 14.994], [5.343, 10.898, 15.049], [5.311, 16.322, 15.06], [3.74, 1.119, 15.291], [3.824, 6.574, 15.343], [3.804, 11.988, 15.373], [3.744, 17.391, 15.312], [4.204, 3.855, 15.26], [4.294, 9.277, 15.344], [4.288, 14.683, 15.362], [4.219, 20.126, 15.332], [2.741, 5.235, 16.919], [2.733, 10.686, 16.996], [2.647, 16.155, 16.988], [2.644, 21.526, 16.903], [5.329, 2.511, 16.784], [5.358, 7.911, 16.957], [5.364, 13.396, 17.022], [5.33, 18.88, 16.975], [2.266, 2.793, 16.879], [2.392, 8.274, 16.969], [2.404, 13.672, 17.035], [2.366, 19.03, 16.992], [0.219, 0.114, 16.946], [0.427, 5.448, 16.894], [0.354, 10.957, 17.025], [0.241, 16.438, 17.032], [4.232, 3.823, 18.313], [4.378, 9.218, 18.763], [4.284, 14.705, 18.813], [4.193, 20.159, 18.706], [3.592, 1.084, 18.76], [3.847, 6.534, 18.592], [3.843, 11.998, 18.793], [3.655, 17.405, 18.849], [-0.042, 21.794, 18.907], [0.008, 5.265, 18.787], [0.11, 10.795, 18.947], [-0.003, 16.32, 18.991], [2.645, 2.726, 18.709], [2.678, 8.07, 18.914], [2.696, 13.574, 18.982], [2.607, 19.04, 18.948], [0.884, 1.771, 18.89], [1.098, 7.004, 18.873], [1.124, 12.496, 19.074], [0.947, 18.013, 19.04], [1.75, 4.388, 19.1], [1.771, 9.821, 19.041], [1.605, 15.257, 18.992], [1.536, 20.698, 18.849], [3.628, 17.344, 20.964], [6.234, 18.021, 21.076], [6.932, 20.71, 20.892], [6.21, 23.419, 20.935], [5.174, 26.059, 21.289], [6.395, 28.769, 20.926], [4.618, 30.792, 20.902], [3.993, 33.576, 20.915], [4.293, 36.365, 20.94], [4.237, 20.151, 20.854], [3.464, 22.746, 20.923], [2.498, 25.712, 21.068], [9.071, 28.214, 20.773], [7.276, 31.413, 21.082], [6.663, 34.168, 21.099], [6.967, 36.935, 21.026], [2.278, 16.602, 23.093], [4.997, 16.408, 23.017], [4.744, 19.092, 23.102], [4.388, 21.81, 23.095], [3.894, 24.547, 23.006], [3.706, 27.321, 23.133], [3.264, 30.075, 23.031], [2.807, 32.886, 23.08], [2.684, 35.575, 23.036], [7.402, 19.301, 23.062], [7.012, 22.038, 23.06], [6.562, 24.708, 23.125], [6.398, 27.405, 23.137], [5.95, 30.096, 23.088], [5.483, 32.758, 22.995], [5.374, 35.464, 23.096], [3.522, 17.811, 25.013], [6.198, 17.811, 25.013], [5.863, 20.528, 25.013], [5.529, 23.246, 25.013], [5.194, 25.963, 25.013], [4.86, 28.68, 25.013], [4.526, 31.398, 25.013], [4.191, 34.115, 25.013], [3.857, 36.832, 25.013], [3.188, 20.528, 25.013], [2.854, 23.246, 25.013], [2.519, 25.963, 25.013], [7.535, 28.68, 25.013], [7.201, 31.398, 25.013], [6.866, 34.115, 25.013], [6.532, 36.832, 25.013], [2.352, 16.452, 26.93], [5.027, 16.452, 26.93], [4.693, 19.17, 26.93], [4.358, 21.887, 26.93], [4.024, 24.604, 26.93], [3.69, 27.322, 26.93], [3.355, 30.039, 26.93], [3.021, 32.757, 26.93], [2.686, 35.474, 26.93], [7.368, 19.17, 26.93], [7.034, 21.887, 26.93], [6.699, 24.604, 26.93], [6.365, 27.322, 26.93], [6.03, 30.039, 26.93], [5.696, 32.757, 26.93], [5.362, 35.474, 26.93]]}, "structure_relaxed_by_DFT": {"cell_angstrom": [[5.35, 0.0, 0.0], [0.0, 21.739, 0.0], [0.0, 0.0, 32.43]], "elements": ["Ca", "Ca", "Ca", "Ca", "Ca", "Ca", "Ca", "Ca", "O", "O", "O", "O", "O", "O", "O", "O", "O", "O", "O", "O", "O", "O", "O", "O", "Ti", "Ti", "Ti", "Ti", "Ti", "Ti", "Ti", "Ti", "O", "O", "O", "O", "O", "O", "O", "O", "Ca", "Ca", "Ca", "Ca", "Ca", "Ca", "Ca", "Ca", "O", "O", "O", "O", "O", "O", "O", "O", "O", "O", "O", "O", "O", "O", "O", "O", "Ti", "Ti", "Ti", "Ti", "Ti", "Ti", "Ti", "Ti", "O", "O", "O", "O", "O", "O", "O", "O", "Ca", "Ca", "Ca", "Ca", "Ca", "Ca", "Ca", "Ca", "O", "O", "O", "O", "O", "O", "O", "O", "O", "O", "O", "O", "O", "O", "O", "O", "Ti", "Ti", "Ti", "Ti", "Ti", "Ti", "Ti", "Ti", "O", "O", "O", "O", "O", "O", "O", "O", "Ca", "Ca", "Ca", "Ca", "Ca", "Ca", "Ca", "Ca", "O", "O", "O", "O", "O", "O", "O", "O", "O", "O", "O", "O", "O", "O", "O", "O", "Ti", "Ti", "Ti", "Ti", "Ti", "Ti", "Ti", "Ti", "O", "O", "O", "O", "O", "O", "O", "O", "Ir", "Ir", "Ir", "Ir", "Ir", "Ir", "Ir", "Ir", "Ir", "Ir", "Ir", "Ir", "Ir", "Ir", "Ir", "Ir", "Ir", "Ir", "Ir", "Ir", "Ir", "Ir", "Ir", "Ir", "Ir", "Ir", "Ir", "Ir", "Ir", "Ir", "Ir", "Ir", "Ir", "Ir", "Ir", "Ir", "Ir", "Ir", "Ir", "Ir", "Ir", "Ir", "Ir", "Ir", "Ir", "Ir", "Ir", "Ir", "Ir", "Ir", "Ir", "Ir", "Ir", "Ir", "Ir", "Ir", "Ir", "Ir", "Ir", "Ir", "Ir", "Ir", "Ir", "Ir"], "positions_angstrom": [[2.761, 0.269, 5.69], [2.761, 5.704, 5.69], [2.761, 11.138, 5.69], [2.761, 16.573, 5.69], [5.267, 2.986, 5.691], [5.267, 8.421, 5.691], [5.267, 13.856, 5.691], [5.267, 19.29, 5.691], [3.022, 2.584, 5.5], [3.022, 8.019, 5.5], [3.022, 13.454, 5.5], [3.022, 18.888, 5.5], [5.006, 5.302, 5.5], [5.006, 10.736, 5.5], [5.006, 16.171, 5.5], [5.006, 21.606, 5.5], [1.599, 4.331, 7.121], [1.599, 9.766, 7.121], [1.599, 15.2, 7.121], [1.599, 20.635, 7.121], [1.079, 1.613, 7.121], [1.079, 7.048, 7.121], [1.079, 12.483, 7.121], [1.079, 17.917, 7.121], [2.675, 2.772, 7.351], [2.675, 8.206, 7.351], [2.675, 13.641, 7.351], [2.675, 19.076, 7.351], [0.002, 0.054, 7.351], [0.002, 5.489, 7.351], [0.002, 10.924, 7.351], [0.002, 16.358, 7.351], [3.757, 1.084, 7.67], [3.757, 6.518, 7.67], [3.757, 11.953, 7.67], [3.757, 17.388, 7.67], [4.271, 3.801, 7.67], [4.271, 9.235, 7.67], [4.271, 14.67, 7.67], [4.271, 20.105, 7.67], [2.71, 5.206, 9.345], [2.71, 10.64, 9.345], [2.71, 16.075, 9.345], [2.71, 21.51, 9.345], [5.316, 2.488, 9.345], [5.316, 7.923, 9.345], [5.316, 13.358, 9.345], [5.316, 18.792, 9.345], [2.278, 2.814, 9.313], [2.278, 8.249, 9.313], [2.278, 13.683, 9.313], [2.278, 19.118, 9.313], [0.398, 0.097, 9.313], [0.398, 5.531, 9.313], [0.398, 10.966, 9.313], [0.398, 16.401, 9.313], [4.232, 3.857, 10.911], [4.232, 9.291, 10.911], [4.232, 14.726, 10.911], [4.232, 20.161, 10.911], [3.794, 1.139, 10.911], [3.794, 6.574, 10.911], [3.794, 12.009, 10.911], [3.794, 17.443, 10.911], [0.005, 21.723, 11.201], [0.005, 5.419, 11.201], [0.005, 10.854, 11.201], [0.005, 16.288, 11.201], [2.67, 2.702, 11.201], [2.67, 8.137, 11.201], [2.67, 13.571, 11.201], [2.67, 19.006, 11.201], [1.117, 1.579, 11.523], [1.117, 7.013, 11.523], [1.117, 12.448, 11.523], [1.117, 17.883, 11.523], [1.558, 4.296, 11.523], [1.558, 9.731, 11.523], [1.558, 15.165, 11.523], [1.558, 20.6, 11.523], [2.62, 0.219, 13.117], [2.639, 5.685, 13.106], [2.642, 11.1, 13.138], [2.63, 16.503, 13.146], [0.042, 2.968, 13.087], [0.057, 8.395, 13.131], [0.05, 13.793, 13.156], [0.038, 19.226, 13.122], [3.095, 2.589, 13.086], [3.094, 8.073, 13.125], [3.068, 13.5, 13.158], [3.068, 18.893, 13.128], [4.94, 5.361, 13.097], [4.967, 10.798, 13.146], [4.962, 16.176, 13.15], [4.926, 21.594, 13.106], [1.549, 4.278, 14.645], [1.598, 9.763, 14.768], [1.594, 15.189, 14.846], [1.551, 20.585, 14.767], [1.09, 1.562, 14.677], [1.143, 7.028, 14.732], [1.118, 12.472, 14.817], [1.075, 17.887, 14.779], [2.688, 2.747, 14.946], [2.713, 8.199, 15.019], [2.709, 13.607, 15.063], [2.689, 19.009, 15.01], [5.321, 0.014, 14.971], [5.36, 5.468, 14.984], [5.354, 10.895, 15.058], [5.321, 16.312, 15.055], [3.755, 1.118, 15.257], [3.821, 6.581, 15.322], [3.788, 11.987, 15.358], [3.741, 17.383, 15.3], [4.216, 3.856, 15.224], [4.291, 9.278, 15.316], [4.285, 14.677, 15.364], [4.221, 20.126, 15.3], [2.74, 5.211, 16.882], [2.732, 10.699, 16.999], [2.652, 16.143, 16.988], [2.667, 21.54, 16.85], [5.347, 2.514, 16.75], [5.347, 7.905, 16.922], [5.358, 13.389, 17.033], [5.354, 18.877, 16.913], [2.281, 2.803, 16.845], [2.376, 8.288, 16.931], [2.383, 13.661, 17.022], [2.368, 19.03, 16.949], [0.265, 0.107, 16.884], [0.433, 5.434, 16.85], [0.344, 10.951, 17.008], [0.256, 16.44, 17.013], [4.253, 3.819, 18.267], [4.362, 9.223, 18.714], [4.202, 14.784, 18.762], [4.232, 20.16, 18.621], [3.655, 1.091, 18.634], [3.849, 6.541, 18.518], [3.91, 12.052, 18.812], [3.649, 17.433, 18.834], [-0.007, 21.805, 18.804], [0.002, 5.259, 18.757], [0.103, 10.78, 18.957], [-0.021, 16.363, 18.957], [2.688, 2.729, 18.72], [2.668, 8.061, 18.835], [2.676, 13.581, 18.943], [2.623, 19.076, 18.869], [0.953, 1.749, 18.814], [1.091, 7.003, 18.816], [1.192, 12.425, 19.063], [0.965, 18.022, 18.987], [1.769, 4.415, 19.003], [1.768, 9.797, 19.016], [1.526, 15.21, 19.019], [1.579, 20.72, 18.788], [3.625, 17.528, 20.959], [6.24, 18.05, 21.023], [6.986, 20.733, 20.837], [6.283, 23.424, 20.848], [5.131, 26.031, 21.229], [6.359, 28.734, 20.856], [4.586, 30.769, 20.853], [4.156, 33.78, 20.941], [4.12, 36.505, 20.883], [4.33, 20.214, 20.785], [3.533, 22.737, 20.829], [2.425, 25.837, 20.994], [9.053, 28.21, 20.697], [7.208, 31.346, 21.053], [6.822, 34.075, 21.103], [6.749, 36.856, 21.05], [2.282, 16.577, 22.999], [5.002, 16.359, 22.942], [4.714, 19.039, 22.997], [4.336, 21.775, 23.012], [3.855, 24.497, 22.888], [3.669, 27.301, 23.037], [3.251, 30.047, 22.975], [2.871, 32.812, 22.976], [2.657, 35.542, 22.986], [7.371, 19.266, 23.017], [6.97, 22.026, 22.979], [6.529, 24.69, 23.033], [6.351, 27.371, 23.061], [5.927, 30.06, 23.006], [5.551, 32.711, 22.966], [5.339, 35.415, 22.906], [3.488, 17.793, 24.928], [6.163, 17.793, 24.928], [5.828, 20.51, 24.928], [5.494, 23.228, 24.928], [5.16, 25.945, 24.928], [4.825, 28.662, 24.928], [4.491, 31.38, 24.928], [4.156, 34.097, 24.928], [3.822, 36.814, 24.928], [3.153, 20.51, 24.928], [2.819, 23.228, 24.928], [2.484, 25.945, 24.928], [7.5, 28.662, 24.928], [7.166, 31.38, 24.928], [6.832, 34.097, 24.928], [6.497, 36.814, 24.928], [2.317, 16.434, 26.846], [4.992, 16.434, 26.846], [4.658, 19.152, 26.846], [4.324, 21.869, 26.846], [3.989, 24.586, 26.846], [3.655, 27.304, 26.846], [3.32, 30.021, 26.846], [2.986, 32.738, 26.846], [2.652, 35.456, 26.846], [7.333, 19.152, 26.846], [6.999, 21.869, 26.846], [6.664, 24.586, 26.846], [6.33, 27.304, 26.846], [5.996, 30.021, 26.846], [5.661, 32.738, 26.846], [5.327, 35.456, 26.846]]}, "notes_on_the_results": {"warnings": ["The first layer's atoms have moved sideways against one another by 0.6 Å in rms, so that layer has turned or rearranged under the rest of the film, and the results are for that structure. In PET-MAD this placing takes 1.66 J/m² to part, against a median of 1.50 for all 16."]}, "run_times": ["search of a film's placings with PET-MAD (224 atoms): 419 s on 16 vCPUs (AMD EPYC).", "r²SCAN+rVV10 relaxation of a slab, 6 runs (64 to 224 atoms): 37 to 3,490 s each on 16 vCPUs (AMD EPYC, Intel Xeon).", "r²SCAN+rVV10 levels of a slab (224 atoms): 203 s on 16 vCPUs (AMD EPYC)."]}